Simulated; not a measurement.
{"formula": "Sb2AsP", "space_group": "Cm", "property": "effective masses", "method": {"name": "r²SCAN+rVV10 without spin–orbit coupling or phonons, as the bare bands' conductivity masses, averaged over each edge's carriers at 300 K", "program": "The DFT code and BoltzTraP2 26.3.1"}, "notes": ["The layers lie in the bc plane.", "A carrier's mass is the harmonic mean over directions.", "The distance to the next band is the least at one k-point, among the states within 0.1 eV of the edge.", "Spin–orbit coupling on its heavy atoms can change the masses markedly.", "Coordinates of k are in the reciprocal axes of the conventional cell."], "caution": "Some of these results are doubtful; see the notes after them.", "values": {"electron_mass_mₑ": 0.41, "electron_masses_by_direction_mₑ": {"at 6° from the normal to the bc plane": 0.18, "at 6° from c": 0.79, "along b": 2.3}, "electron_mass_within_layers_mₑ": 1.1, "electron_density_of_states_mass_mₑ": 0.98, "effective_density_of_conduction_states_at_300_K_per_cm3": 2.4e+19, "conduction_bottom_at": "near k = (1, 0.11, 0)", "distance_to_the_next_conduction_band_eV": 1.32, "hole_mass_mₑ": 0.19, "hole_masses_by_direction_mₑ": {"along c": 0.11, "along b": 0.16, "normal to the bc plane": 2.7}, "hole_mass_within_layers_mₑ": 0.13, "hole_density_of_states_mass_mₑ": 0.71, "effective_density_of_valence_states_at_300_K_per_cm3": 1.5e+19, "valence_top_at": "near k = (0, 0, 0.4)", "distance_to_the_next_valence_band_eV": 0.84}, "structure": {"cell": {"a": 11.614, "b": 3.912, "c": 4.641, "beta": 90.37}, "sites": [["Sb", "2a", 0, 0, 0], ["Sb", "2a", 0.2665, 0, 0.4757], ["As", "2a", 0.4903, 0, 0.6112], ["P", "2a", 0.7849, 0, 0.1112]], "relaxed_in": "r²SCAN+rVV10", "starting_structure": "a calculated one from the Alexandria database"}, "ground_state": {"method": "r²SCAN+rVV10", "program": "dft", "energy_above_hull_meV_per_atom": 57, "magnetic_order": "none"}, "notes_on_the_results": {"notes": ["HSE06 puts the conduction bottom at zone-boundary point k = (1, 0, 0), so the electrons' masses may differ from these.", "The gap of these bands, 0.19 eV, is well under HSE06's with spin–orbit coupling, 0.36, so a light band's mass is probably too light.", "The remaining notes are on the crystal's structure and ground state.", "In r²SCAN+rVV10, a gap as narrow as this crystal's is often half the real one, or less."], "on_the_method": {"known_error": "These bands' gap is far from HSE06's, which our tests don't cover, and a light band's mass can then be off by a factor of two or more."}}, "run_times": {"this_property": ["r²SCAN+rVV10 single point with band energies, 4 runs (4 atoms, 200 k-points): from 8 s (bands at 2 k-points) to 18 s (bands at 291 k-points) on 4 vCPUs (AMD EPYC), summing to 59 s.", "r²SCAN+rVV10 single point with band energies, 2 runs (4 atoms, 200 k-points, bands at 320 k-points): 8 to 11 s each on 16 vCPUs (AMD EPYC).", "BoltzTraP2, band interpolation and Boltzmann transport (4 atoms, 2 bands, 651 irreducible k-points): 12 s on 4 vCPUs (AMD EPYC).", "Together these used 9.8 vCPU-minutes."]}}